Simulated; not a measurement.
{"formula": "Te3Cl2", "space_group": "P2_1/c", "property": "pair of antisites", "of": {"defect": "Cl and Te on each other's sites", "charge": 0}, "method": {"name": "r²SCAN+rVV10 supercell, relaxed in a fixed cell", "program": "dft", "known_error": "It wasn't checked against measurement; in our tests larger cells changed it by up to 0.52 eV, and may change it by more where the two atoms aren't neighbours or leave their sites."}, "notes": ["Two nearby atoms of unlike elements, from among Cl and Te, were exchanged in a supercell of 60 atoms that repeats every 11.2 Å, and all atoms were relaxed in the fixed cell.", "Only the neutral defect was calculated, though in a crystal with a gap a charged one may cost less.", "An element's sites are numbered in the order in which the structure lists them.", "The values leave out spin–orbit coupling.", "The remaining notes are on the crystal's structure and ground state.", "The gap in r²SCAN+rVV10 is typically 20 to 30% too narrow, by our tests."], "structure": {"cell": {"a": 7.111, "b": 8.686, "c": 11.315, "beta": 117.98}, "sites": [["Te", "4e", 0.0096, 0.2462, 0.415], ["Te", "4e", 0.3005, 0.6595, 0.3547], ["Te", "4e", 0.3063, 0.1469, 0.8295], ["Cl", "4e", 0.2188, 0.5128, 0.6683], ["Cl", "4e", 0.2432, 0.0094, 0.4857]], "relaxed_in": "r²SCAN+rVV10", "starting_structure": "a measured one from the Crystallography Open Database"}, "values": {"energy_to_exchange_two_nearby_atoms_eV": 1.48}, "ground_state": {"method": "r²SCAN+rVV10", "program": "dft", "energy_above_hull_meV_per_atom": 0, "magnetic_order": "none"}, "notes_on_the_results": {"notes": ["The cheapest pair is Cl1–Te2 (3.43 Å), whose exchange takes 1.48 eV.", "The mean distance to the atoms that were nearest to each site goes from 2.54 to 2.65 Å with Te on Cl1's site (1 Te) and from 2.79 to 2.76 Å with Cl on Te2's site (2 Te, which end at 2.33 to 3.20 Å). Those atoms are each site's nearest before the swap, and needn't be so afterwards. The distances that shorten by 0.4 Å or more, to under 3.6 Å, are 2 Te–Te from 3.39 to 2.97 Å and 1 Cl–Te from 3.60 to 3.05 Å. One Cl atom moves by 0.8 Å.", "The crystal's gap in r²SCAN+rVV10 is 1.50 eV, and the swap leaves 2.0 empty states in it, about 1.0 eV above the valence band.", "A learned potential (PET-OMat) gave DFT its first guesses, and found no other low minimum by pushing the atoms around this pair, leaving aside any in which it goes back. Also relaxed: Cl1–Te3 (3.56 Å), 0.17 eV higher; Cl1–Te1 (2.54 Å), 0.20 eV higher; Cl2–Te3 (3.60 Å), 0.22 eV higher; Cl1–Te3 (3.92 Å), 0.31 eV higher; Cl2–Te3 (4.09 Å), 0.38 eV higher; Cl1–Te2 (3.85 Å), 0.41 eV higher; Cl2–Te2 (3.49 Å), 0.49 eV higher; Cl1–Te2 (3.88 Å), 0.49 eV higher; Cl2–Te3 (3.89 Å), 0.57 eV higher; Cl2–Te1 (2.53 Å), 0.89 eV higher. The relaxation kept any symmetry that the pair has, which may be all that stops its atoms from going back."]}, "run_times": {"this_property": ["The learned potential PET-OMat, relaxations of a supercell with an antisite pair (60 atoms, 11 defect positions): 84 s on 16 vCPUs (AMD EPYC).", "r²SCAN+rVV10 relaxation in a fixed cell, 16 runs (60 atoms, 4 k-points): from 41 s (8 steps) to 3.0 min (spin-polarised, 8 steps) on 16 vCPUs, summing to 24 min.", "r²SCAN+rVV10 single point, 26 runs: from 13 s (20 atoms, 36 k-points) to 99 s (60 atoms, 4 k-points, spin-polarised) on 16 vCPUs (Intel Xeon), summing to 28 min.", "r²SCAN+rVV10 single point (20 atoms, 12 k-points): 21 s on 4 vCPUs (Intel Xeon).", "Together these used 14 vCPU-hours.", "Its runs, timed or not, include those on the perfect crystal."]}}